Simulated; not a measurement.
{"formula": "BaBiSb", "space_group": "P3m1", "property": "relaxed structure and formation energy", "method": {"name": "r²SCAN+rVV10", "program": "dft"}, "notes": ["A learned potential took the relaxation's first steps, and DFT finished it. No distortion of lower symmetry was looked for, except any that an order of spins or orbitals brings, so the crystal may be unstable against one.", "The values with spin–orbit coupling rest on a further run, with no atom moved. All the others leave it out.", "The hull is built from a list of measured and predicted phases of these elements, in the same method. Most of those were relaxed by a learned potential and then loosely by DFT, which in a few left the potential's cell as it was.", "Without spin–orbit coupling, which lowers free atoms of Tl, Pb, Bi and Po, the cohesive energy is too high.", "The states at the Fermi level are averaged over about 0.1 eV.", "The formation energy is relative to bcc Ba, rhombohedral Bi and rhombohedral Sb."], "values": {"formation_energy_eV_per_atom": -0.776, "energy_above_hull_meV_per_atom": 89, "cohesive_energy_eV_per_atom": 3.3, "band_gap_eV": 0.0, "states_at_fermi_level_per_eV_per_atom": 0.18, "unenhanced_sommerfeld_coefficient_mJ_per_K2_per_mol_of_atoms": 0.42, "density_g_per_cm3": 6.88, "volume_Å3_per_atom": 37.68, "magnetic_order": "none", "formation_energy_with_spin_orbit_eV_per_atom": -0.781, "band_gap_with_spin_orbit_eV": 0.0, "states_at_fermi_level_with_spin_orbit_per_eV_per_atom": 0.18, "dimensions_of_bonding": 3, "is_polar": true, "nearest_neighbours_Å": {"Bi–Sb": 3.05, "Ba–Sb": 3.67}, "neighbours": {"Ba": "6 Sb (3 at 3.67 and 3 at 4.05 Å) and 6 Bi (3 at 3.73 and 3 at 3.98 Å)", "Bi": "3 Sb at 3.05 Å and 6 Ba (3 at 3.73 and 3 at 3.98 Å)", "Sb": "3 Bi at 3.05 Å and 6 Ba (3 at 3.67 and 3 at 4.05 Å)"}, "lowest_mixture_of_other_formulas": [{"formula": "BaBi2", "space_group": "P2_1/m", "share_of_atoms": 0.5, "formation_energy_eV_per_atom": -0.817, "structure_is_by_analogy": true}, {"formula": "BaSb2", "space_group": "P2_1/m", "share_of_atoms": 0.5, "formation_energy_eV_per_atom": -0.903, "structure_is_from": "the Materials Project"}], "energy_above_that_mixture_meV_per_atom": 84}, "structure": {"cell": {"a": 5.204, "c": 4.821}, "sites": [["Ba", "1a", 0, 0, 0], ["Bi", "1b", "1/3", "2/3", 0.4595], ["Sb", "1c", "2/3", "1/3", 0.5628]], "relaxed_in": "r²SCAN+rVV10", "before_relaxation": {"source": "a calculated one from the Alexandria database", "space_group": "P3m1", "cell": {"a": 5.26, "c": 4.887}, "sites": [["Ba", "1a", 0, 0, 0], ["Bi", "1b", "1/3", "2/3", 0.4576], ["Sb", "1c", "2/3", "1/3", 0.5697]]}}, "notes_on_the_results": {"notes": ["The crystal lies 89 meV per atom above another structure of this formula, one built by analogy with a form of PuBiSb, in space group P2_1/m. That structure has a formation energy of −0.864 eV per atom and 36.3 Å³ per atom, and is listed with 6 atoms in its primitive cell. On its own mesh of k-points, that structure's gap is zero in r²SCAN+rVV10.", "No moments survive from a start with parallel spins.", "Its electrons could fill whole bands, but these overlap the next by at least 1.05 eV."], "on_the_method": {"known_error": "On compounds with a large volume per atom in our tests, it missed measured formation enthalpies by 0.06 eV per atom and volumes by 1.7% on average. Its competing phases and elements may have used any of our builds. Put on one zero, their energies agreed within 0.13 meV per atom in nine of ten, but about one magnetic run in fifty ended in another state."}}, "run_times": {"relaxation_and_ground_state": ["The learned potential PET-MAD, first guess at the structure, which DFT may not use (3 atoms): 12 s on 4 vCPUs (AMD EPYC).", "r²SCAN+rVV10 single point, 3 runs (3 atoms): from 10 s (384 k-points, light settings) to 15 s (384 k-points, spin-polarised, light settings) on 4 vCPUs (Intel Xeon), summing to 36 s.", "r²SCAN+rVV10 relaxation (3 atoms, 384 k-points, 7 steps): 22 s on 4 vCPUs (Intel Xeon).", "r²SCAN+rVV10 relaxation (3 atoms, 2,250 k-points, 5 steps): 10 s on 16 vCPUs (AMD EPYC).", "r²SCAN+rVV10 single point with band energies (3 atoms, 486 k-points, bands at 250 k-points): 35 s on 4 vCPUs (Intel Xeon).", "r²SCAN+rVV10 single point with density of states (3 atoms, 1,452 k-points): 32 s on 4 vCPUs (Intel Xeon).", "r²SCAN+rVV10+SOC single point with density of states (3 atoms, 1,452 k-points): 36 s on 16 vCPUs (Intel Xeon).", "Together these used 21 vCPU-minutes."]}}